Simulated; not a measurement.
{"material": "amorphous ZrSiO₄", "defect": "Y in place of Zr", "method": "These results are calculated by density functional theory, in the hybrid HSE06 unless a key names another functional. The film is modelled by 6 periodic cells, with no surface, which were chosen from 8 for a low energy, a wide gap and few dangling bonds. First the learned potential PET-MAD-S 1.6 quenched them from the melt at about 70 K/ps, with springs to keep hot anions from pairing. r²SCAN then aged each by keeping whichever of over 100 local disturbances lowered it, and r²SCAN+rVV10 relaxed it to zero stress. Plain r²SCAN then relaxed its atoms once more. Each site is a random Zr atom of a cell. The film only relaxes about the defect, and isn't melted or annealed with it, so an impurity that was there during growth may be bonded otherwise. Our plane-wave PAW DFT code relaxed each charge at fixed volume and spin, first in r²SCAN (500 eV) from distorted starts and from the neighbouring charges' structures, and then in HSE06 (450 eV) from the best of those, at Γ. Spin–orbit coupling and zero-point motion are left out. Charged cells have Kumagai and Oba's correction, and vertical levels that of Gake et al., both in our own code, with the film's dielectric constants from perturbation theory in r²SCAN, at Γ in one to three of its cells.", "known_error": "In our tests, mostly on vacancies, H and main-group guests in oxides and nitrides, a site's thermodynamic level in HSE06 moved by 0.05 eV in VASP at the same structures (root mean square), by 0.2 in a cell four times as large, and by 0.2 with 60% more starts, which moved a mean of six sites by 0.1. Most hardly moved, and a few by 1 eV or more. Those starts moved HSE06's vertical levels by 0.4 eV, and formation energies in both HSE06 and r²SCAN by 0.2, apart from two sites in Si₃N₄. Where we compared them, HSE06's gaps of such cells lay from about 1.5 eV under measured ones (SiO₂ and AlN) to about 1 over (Nb₂O₅), so whether a level near an edge is in a real film's gap isn't settled.", "check_against_measurements": "In HSE06, eleven vertical levels in amorphous oxides were 0.9 eV from measured absorption, photoemission and detrapping energies (root mean square), which misses our bar of 0.6, though an absorption also has the attraction that these leave out. The error in a change was 1.2 eV, against 2.1 for predicting none. HSE06's thermodynamic levels in two silicate glasses failed against redox potentials in melts: under 80% of pairs were in order, and changes were worse than predicting none. A melt compensates each charge and these cells don't, and the errors follow the defect's charge, by about 1 eV for each unit.", "definitions": "A level is the Fermi level at which two relaxed charges are equal in energy, whatever barrier lies between them. A vertical level keeps the atoms of its first charge, and has no attraction between electron and hole. Each method's edges are its own highest filled and lowest empty levels of the same cell with nothing added. They can be tail states, and they and the film's own traps can lie on the miscoordinated atoms that a fast quench leaves. U is the level at which a charge gains an electron less that at which it loses one. It is given only at sites where every carrier is on or beside the defect, and the spin on the Y changes in both steps with no bond between anions made or broken, so its mean needn't be the difference of the mean levels. A carrier counts as spread if under about half of it lies in a sphere of 15 atoms' volume. So small a cell can't hold a shallow, hydrogen-like state. A state with no unpaired electron is spin-restricted. Each method has its own state of each charge, which is the lowest that it found, except that one with a spread carrier has to be 0.7 eV lower to count, and one with a carrier trapped elsewhere 0.5 eV. Charges that weren't tried can be lower, as the film itself can trap further carriers. A bond is any contact within 0.45 Å of the covalent radii's sum that no third atom bridges at over 80°. Formation energies have the Fermi level at the method's own valence edge, and exchange atoms with hcp Y and ω-Zr. They leave out what the glass itself gained, where undoing the defect shows a gain. If the Y held all the change, its formal valence would be the charge plus 4. An atom's spin or share is that in its Voronoi cell.", "charges_tried": ["0", "−1"], "site": "2 of 6", "place_angstrom": [4.66, 3.81, 6.65], "bonds_of_the_Zr_that_was_there_in_r2scan": "O at 1.96, O at 1.97, O at 1.97, O at 2.12, O at 2.21 Å", "the_host_cells_atoms_by_number_of_bonds_in_r2scan": {"O": {"2": 32, "3": 39, "4": 1}, "Si": {"4": 18}, "Zr": {"5": 3, "6": 7, "7": 8}}, "structure_before_relaxing_made_from_the_r2scan_host": {"lattice_angstrom": [[11.028, 0.114, 0.381], [0.112, 11.26, 0.017], [0.367, 0.01, 11.612]], "positions_angstrom": {"O1": [5.9, 6.84, 2.68], "O2": [11.51, 11.15, 10.94], "O3": [-0.08, 6.08, 7.48], "O4": [7.45, 10.49, 5.19], "O5": [1.99, 9.55, 8.91], "O6": [4.42, 2.88, 4.65], "O7": [8.17, 1.47, 6.29], "O8": [6.18, 8.03, 11.2], "O9": [11.1, 9.07, 1.96], "O10": [3.85, 5.33, 5.72], "O11": [1.14, 10.84, 6.61], "O12": [5.14, 4.31, 2.47], "O13": [6.89, -0.25, 10.3], "O14": [5.23, 5.64, 10.82], "O15": [6.33, 10.91, 7.71], "O16": [4.76, 4.67, 8.41], "O17": [9.39, 10.22, 3.48], "O18": [1.28, 6.15, 5.4], "O19": [2.7, 10.31, 11.41], "O20": [9.18, 3.65, 7.45], "O21": [5.06, 1.32, 9.52], "O22": [7.92, 8.37, 1.56], "O23": [2.5, 5.04, 3.43], "O24": [4.96, 10.0, 1.11], "O25": [2.21, 4.19, 0.99], "O26": [0.69, 2.37, -0.25], "O27": [0.73, 9.95, 4.07], "O28": [0.64, 6.53, 1.48], "O29": [8.57, 1.56, 2.5], "O30": [10.12, 5.06, 4.32], "O31": [0.73, 7.97, 10.87], "O32": [3.21, 3.15, 10.12], "O33": [4.71, 0.4, 5.49], "O34": [3.58, 7.67, 10.35], "O35": [8.69, 6.06, 6.06], "O36": [5.48, 9.4, 3.85], "O37": [2.67, 9.38, 2.21], "O38": [9.8, 10.63, 6.08], "O39": [6.49, 1.42, 3.72], "O40": [2.38, 7.22, 7.5], "O41": [5.49, 8.11, 7.44], "O42": [6.31, 1.74, 0.93], "O43": [1.35, 2.84, 3.07], "O44": [0.28, 8.41, 6.22], "O45": [6.96, 8.01, 5.37], "O46": [8.93, 7.3, 3.62], "O47": [3.3, 7.43, 4.28], "O48": [8.22, 8.9, 7.86], "O49": [6.65, 3.68, 10.05], "O50": [3.56, 2.24, 7.54], "O51": [9.72, -0.35, 8.96], "O52": [9.34, 9.4, 11.16], "O53": [7.37, 5.11, 3.98], "O54": [0.77, 3.35, 5.64], "O55": [2.47, 0.75, 9.19], "O56": [6.58, 3.38, 6.86], "O57": [9.16, 0.73, 11.39], "O58": [6.99, 6.0, 8.78], "O59": [2.14, 1.23, 4.93], "O60": [10.07, 3.92, 1.77], "O61": [9.07, 3.21, 11.47], "O62": [11.26, 11.65, 2.22], "O63": [9.76, 5.94, 11.79], "O64": [7.19, 10.71, 2.08], "O65": [4.05, 1.13, 2.92], "O66": [3.71, 9.79, 6.68], "O67": [3.67, 7.16, 1.07], "O68": [7.88, 1.68, 8.68], "O69": [7.44, 4.88, 1.45], "O70": [4.62, 10.0, 9.46], "O71": [3.1, 1.89, 0.81], "O72": [10.48, 1.61, 4.68], "Si73": [2.78, 5.98, 4.74], "Si74": [9.98, 10.76, 10.54], "Si75": [8.7, 5.94, 4.43], "Si76": [4.84, 7.13, 11.24], "Si77": [7.92, 2.66, 7.37], "Si78": [7.03, 1.06, 2.18], "Si79": [4.93, 1.39, 4.27], "Si80": [2.52, 2.94, 11.58], "Si81": [6.42, 5.31, 2.64], "Si82": [0.9, 2.18, 4.51], "Si83": [8.86, 4.54, 0.78], "Si84": [5.93, 5.01, 9.49], "Si85": [1.97, 10.68, 10.0], "Si86": [0.98, 7.07, 6.77], "Si87": [5.77, 11.04, 9.24], "Si88": [3.6, 1.94, 9.15], "Si89": [0.27, 9.91, 5.64], "Si90": [10.96, 10.26, 3.03], "Zr91": [7.49, 2.06, 10.69], "Zr92": [2.79, 0.36, 6.58], "Zr93": [4.33, 8.17, 2.81], "Zr94": [1.81, 8.16, 0.52], "Zr95": [3.41, 11.06, 1.43], "Zr96": [10.44, 4.83, 6.52], "Zr97": [10.13, 1.74, 1.04], "Zr98": [8.72, 0.71, 4.54], "Zr99": [6.85, 9.54, 0.31], "Zr100": [3.47, 3.27, 2.59], "Zr101": [7.64, 8.94, 3.62], "Zr102": [0.59, 4.82, 2.38], "Zr103": [3.64, 8.48, 8.39], "Zr104": [9.83, 7.77, 0.8], "Zr105": [5.68, 9.64, 5.95], "Zr106": [8.45, 10.87, 7.6], "Zr107": [7.38, 7.28, 7.28], "Y108": [4.66, 3.81, 6.65]}}, "gap_in_hse06_ev": 5.5, "gap_in_r2scan_ev": 4.24, "levels": [{"charges": "0/−1", "above_valence_edge_in_hse06_ev": 1.24, "below_conduction_edge_in_hse06_ev": 4.26, "above_valence_edge_in_r2scan_ev": 0.51, "notes_on_hse06": ["Here the spin changes on the atoms beside the Y, and hardly on the Y itself."]}], "vertical_levels": [{"from_charge": "0", "to_charge": "−1", "above_valence_edge_in_hse06_ev": 3.11, "below_conduction_edge_in_hse06_ev": 2.38}], "states_in_hse06": [{"charge": "0", "unpaired_electrons": 1, "carriers": "on or beside the defect", "lowest_of_the_charges_tried_at_fermi_levels": "below 1.24 eV", "formation_energy_in_r2scan_ev": 2.24, "bonds_of_the_added_Y": "O at 2.04, O at 2.14, O at 2.20, O at 2.23, O at 2.25 Å", "atoms_with_most_spin": [{"atom": "O16", "spin": 0.72, "from_the_added_atom_angstrom": 2.2, "bonds": "Si at 1.67, Y at 2.23 Å"}, {"atom": "O56", "spin": 0.24, "from_the_added_atom_angstrom": 2.1, "bonds": "Si at 1.61, Y at 2.14 Å"}], "other_minima": [{"uncorrected_energy_over_this_in_hse06_ev": 0.62, "unpaired_electrons": 1}], "unpaired_electrons_tried_in_either_method": [1], "starts": {"HSE06": 3, "r²SCAN": 9}, "largest_force_ev_per_angstrom": 0.026, "relaxed_positions_of_atoms_that_moved_over_0.15_angstrom": {"O6": [4.39, 2.84, 4.46], "O16": [5.04, 4.46, 8.51], "O47": [3.25, 7.46, 4.13], "O49": [6.91, 3.75, 10.21], "O55": [2.47, 0.75, 9.37], "O56": [6.63, 3.54, 7.13], "O58": [7.11, 6.07, 8.84], "Si84": [6.18, 5.02, 9.6], "Y108": [4.6, 3.73, 6.46]}}, {"charge": "−1", "unpaired_electrons": 0, "lowest_of_the_charges_tried_at_fermi_levels": "above 1.24 eV", "formation_energy_in_r2scan_ev": 2.75, "correction_included_in_hse06_ev": 0.19, "bonds_of_the_added_Y": "O at 2.08, O at 2.10, O at 2.10, O at 2.29, O at 2.37 Å", "unpaired_electrons_tried_in_either_method": [0], "starts": {"HSE06": 1, "r²SCAN": 7}, "largest_force_ev_per_angstrom": 0.027, "relaxed_positions_of_atoms_that_moved_over_0.15_angstrom": {"O6": [4.34, 2.86, 4.51], "O10": [3.93, 5.49, 5.55], "O20": [9.32, 3.58, 7.47], "O47": [3.16, 7.5, 4.09], "O56": [6.71, 3.46, 6.95]}}]}